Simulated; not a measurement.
{"formula": "CsK3ZnBi2", "space_group": "P6_3/mmc", "property": "orbital make-up of the electronic states", "method": {"name": "r²SCAN+rVV10, with Löwdin's projections of the states", "program": "our DFT code", "known_error": "In our tests on 61 crystals, our DFT code and VASP agreed within 0.05 eV on a centre and 1 point on a share nine times in ten, but another choice of orbitals often changes a share by 10 to 60% of itself, and typically moves a centre by 0.1 eV, or by 0.3 for an early metal's d and 0.7 for a metal's p."}, "notes": ["Our DFT code projects the states on free atoms' orbitals, made orthogonal by Löwdin's method, and our own script averages over energy, so counts and shares are approximate.", "A shell's centre is the mean energy of the middle 80% of its filled states, over all its element's atoms, and its marks are the means around their 10% and 90% points. Its count includes its share of the bonds, so a formally empty shell has one too.", "In our tests against measurement (in arXiv:1505.05245 and arXiv:2007.11150), r²SCAN put the d states of Zn and Cd 1.6 to 3.2 eV too high.", "Energies are from the valence-band top, and states are counted down to −17 eV. A shell may have gaps between its marks, so its centre is a mean and needn't be a level. Weight in a distant band can pull a mark far out, and the centre too.", "The shares of the highest filled and the lowest empty state are means over any states that are degenerate with them. Those within 0.3 eV can differ, since a flatter band nearby can outweigh that state.", "The empty d shell of Cs isn't projected on, so the other atoms' shares take in part of that weight.", "These states are calculated without spin–orbit coupling, which would split Bi 6p and Cs 5p, and could mix or swap the make-up of the band edges.", "The remaining notes are on the crystal's structure and ground state.", "The ground state's two gaps alone don't show whether spin–orbit coupling has inverted the bands.", "Without spin–orbit coupling, the gap in r²SCAN+rVV10 of a compound of Pb, Bi or Po can be far wider than the real one, as it is in PbTe and Bi₂Te₃.", "With spin–orbit coupling a gap in r²SCAN+rVV10 is usually too narrow, unless the bands are inverted, so it needn't be nearer the real one than the gap without."], "caution": "Some of these results are doubtful; see the notes after them.", "values": {"filled_shells": {"Cs 5p": {"electrons_per_atom": 6.0, "centre_eV": -9.54, "lower_mark_eV": -9.8, "upper_mark_eV": -9.4}, "K 3p": {"electrons_per_atom": 6.0, "centre_eV": -14.76, "lower_mark_eV": -15.1, "upper_mark_eV": -14.6}, "Zn 3d": {"electrons_per_atom": 10.0, "centre_eV": -6.92, "lower_mark_eV": -7.0, "upper_mark_eV": -6.8}, "Bi 6s": {"electrons_per_atom": 1.8, "centre_eV": -9.7, "lower_mark_eV": -10.1, "upper_mark_eV": -7.9}, "Bi 6p": {"electrons_per_atom": 4.6, "centre_eV": -0.79, "lower_mark_eV": -2.4, "upper_mark_eV": -0.2}}, "shares_within_0.3_eV_of_the_valence_band_top_percent": {"Bi 6p": 91, "Zn 3d": 1, "the rest": 8}, "shares_within_0.3_eV_of_the_conduction_band_bottom_percent": {"Bi 6s": 19, "Bi 6p": 15, "Zn 3d": 1, "the rest": 65}, "shares_of_the_highest_filled_state_percent": {"Bi 6p": 95, "Zn 3d": 1, "the rest": 4}, "shares_of_the_lowest_empty_state_percent": {"Bi 6s": 21, "Bi 6p": 8, "Zn 3d": 1, "the rest": 70}}, "structure": {"cell": {"a": 6.214, "c": 17.631}, "sites": [["Cs", "2b", 0, 0, 0.25], ["K", "2a", 0, 0, 0], ["K", "4f", "1/3", "2/3", 0.5978], ["Zn", "2c", "1/3", "2/3", 0.25], ["Bi", "4f", "1/3", "2/3", 0.105]], "relaxed_in": "r²SCAN+rVV10", "starting_structure": "a calculated one, made by putting other elements into a structure from the Materials Project or the Crystallography Open Database and relaxing it with the learned potential PET-OMat"}, "ground_state": {"method": "r²SCAN+rVV10", "program": "our DFT code", "energy_above_hull_meV_per_atom": 0, "magnetic_order": "none"}, "notes_on_the_results": {"notes": ["The highest energy at which Cs 5p holds most of the states is −9.26 eV, and the next band begins 2.30 eV above that. The highest energy at which K 3p holds most of the states is −14.56 eV, and the next band begins 4.45 eV above that.", "The rest of the states lies in shells that aren't named, such as most elements' outer s, or in no orbital, as between the atoms. At the conduction-band bottom it is so large that the named shells are a poor description. Most metals' empty p shells aren't projected on, so their neighbours' counts and shares take in part of that weight."]}, "run_times": {"this_property": ["Our DFT code, r²SCAN+rVV10 single point with density of states (14 atoms, 108 k-points, 484-point k-mesh for the density of states): 17 s on 16 vCPUs (AMD EPYC)."]}}